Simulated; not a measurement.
{"formula": "BaCO3", "space_group": "Pnma", "property": "large polarons", "method": {"name": "r²SCAN, by Fröhlich's model and Feynman's solution of it, from the band masses, the Born charges and the vibrations at Γ", "program": "dft", "known_error": "In our tests on six simple semiconductors and halides, the electrons' coupling lay within 20% of the value that follows from measurements in five (listed by Devreese, arXiv:cond-mat/0004497) and was half of it in CuCl (whose measured phonon we took from memory), and holes, edges of d or f bands and compounds of Pb, Bi or Po weren't tested."}, "notes": ["Masses are in electron masses, at the polar phonons' energy from each band edge, and α is the Fröhlich coupling. The model leaves out short-range forces, which can trap a carrier whatever its α.", "The remaining notes are on the crystal's structure and ground state.", "The gap in r²SCAN is typically 20 to 30% too narrow, by our tests."], "caution": "Some of these results are doubtful; see the notes after them.", "structure": {"cell": {"a": 6.396, "b": 5.332, "c": 8.948}, "sites": [["Ba", "4c", 0.2458, 0.25, 0.0838], ["C", "4c", 0.0823, 0.25, 0.7441], ["O", "4c", 0.0892, 0.25, 0.6001], ["O", "8d", 0.0825, 0.0406, 0.8163]], "relaxed_in": "r²SCAN", "starting_structure": "a measured one from the Crystallography Open Database"}, "values": {"electron_frohlich_coupling": 4.31, "electron_polaron_binding_meV": 193, "electron_polaron_mass_m_e": 2.6, "hole_frohlich_coupling": 9.7, "hole_polaron_binding_meV": null, "hole_polaron_mass_m_e": null, "mean_longitudinal_polar_phonon_meV": 42}, "ground_state": {"method": "r²SCAN", "program": "dft", "energy_above_hull_meV_per_atom": 0, "magnetic_order": "none"}, "notes_on_the_results": {"notes": ["ε∞ is 2.69 and ε₀ is 7.41, and 1/ε∞ − 1/ε₀, as a mean over directions, is 0.237. The longitudinal polar modes that screen most lie between 31 and 186 meV. One mean stands for them only roughly.", "Electrons, at Γ: the conductivity mass is 0.91, and α uses ⟨√m⟩² = 0.92. Summed over the polar modes, α is 4.31, and with a mean phonon of 42 meV the length √(ħ/2mω) is 9.9 Å. The polaron is bound by 193 meV, and its mass is 2.6.", "Holes, at Γ: the conductivity mass is 3.7, and α uses ⟨√m⟩² = 4.4. Summed over the polar modes, α is 9.70, and with a mean phonon of 41 meV the length √(ħ/2mω) is 4.6 Å. The polaron is bound by 527 meV, and its mass is 1100. With the band's anisotropy, the coupling is taken to add to the polaron's mass as α = 12.21 would in a round band. By direction and band, the masses run from about 1.8 to 18 or more, so one mass stands for them only roughly. The polaron's binding and mass count as no value, since so strongly coupled a carrier may well trap itself and hop, which a large polaron's model doesn't describe."]}, "run_times": {"this_property": ["r²SCAN DFPT Γ-point phonons, permittivity and Born charges with their ground state (20 atoms, 36 k-points, further k-points of its own for the field's response): 31 s on 16 vCPUs (AMD EPYC).", "r²SCAN single point with band energies (20 atoms, 36 k-points, bands at 56 k-points): 7 s on 16 vCPUs (AMD EPYC).", "Together these used 10 vCPU-minutes."]}}